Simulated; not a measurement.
{"formula": "RhBr3", "space_group": "P-31c", "property": "spin–orbit splittings at the band edges", "method": {"name": "r²SCAN with spin–orbit coupling", "program": "dft", "known_error": "In our tests on 11 semiconductors with no atom heavier than tellurium, r²SCAN's split-off energies were typically 5% under the measured ones (in Carrier and Wei, arXiv:cond-mat/0403409), while its gaps are usually too narrow, and its spin splittings have had only one test against measurement (Sakano et al., arXiv:1205.3005)."}, "notes": ["The bands, and so the gap, were made self-consistent with spin–orbit coupling, with no atom moved.", "The crystal has an inversion, which with time reversal keeps every level twofold, so no band's spins are split.", "Coordinates of k are in the reciprocal axes of the conventional cell.", "The remaining notes are on the crystal's structure and ground state.", "In our tests on compounds of Rh, Ir, Pd, Pt or Au with oxygen or a halogen, the gap in r²SCAN+rVV10 was typically 30 to 50% narrower than HSE06's, which may itself be too wide."], "values": {"r²SCAN_gap_without_the_coupling_eV": 1.54, "r²SCAN_gap_with_the_coupling_eV": 1.52, "valence_top_at": "M", "conduction_bottom_at": "near k = (0.59, −0.19, 0.25)", "valence_spin_splitting_meV": 0, "valence_spin_splitting_coefficient_α_eV_Å": 0, "conduction_spin_splitting_meV": 0, "conduction_spin_splitting_coefficient_α_eV_Å": 0}, "structure": {"cell": {"a": 6.3, "c": 11.98}, "sites": [["Rh", "2a", 0, 0, 0.25], ["Rh", "2c", "1/3", "2/3", 0.25], ["Br", "12i", 0.0156, 0.3337, 0.1329]], "relaxed_in": "r²SCAN+rVV10", "starting_structure": "a calculated one from the Open Quantum Materials Database"}, "ground_state": {"method": "r²SCAN+rVV10", "program": "dft", "energy_above_hull_meV_per_atom": 0, "magnetic_order": "none"}, "notes_on_the_results": {"notes": ["Without the coupling, neither edge is a threefold level that lies clear of the other bands, so no split-off energy is given."]}, "run_times": {"this_property": ["r²SCAN single point, 2 runs (16 atoms): 12 s (144 k-points) and 13 s (32 k-points) on 4 vCPUs (Intel Xeon).", "r²SCAN single point with band energies, 2 runs (16 atoms, 32 k-points): 12 s (bands at 39 k-points) and 12 s (bands at 46 k-points) on 16 vCPUs (Intel Xeon).", "r²SCAN+SOC single point with band energies (16 atoms, 32 k-points, with a search for the band edges over many further k-points): 17 s on 16 vCPUs (Intel Xeon).", "Together these used 13 vCPU-minutes."]}}